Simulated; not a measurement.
{"formula": "CuSCN", "space_group": "R3m", "property": "point defect", "of": {"defect": "Si on N's site"}, "method": {"name": "HSE06 supercell at one k-point, with the atoms held where r²SCAN left them after a search in PBEsol, and corrected for its size", "program": "VASP 6.6.1, with our DFT code for the band gap and the permittivities, and pydefect 0.10.1 for the correction", "known_error": "Only two deep acceptors' levels were checked, which were 0.06 and 0.13 eV deeper than measured."}, "notes": ["Charges from +3 to −1 were calculated, in a supercell of 48 atoms whose images lie 9.6 Å apart. There, at one mean-value k-point, away from Γ, VASP relaxed 19 defect structures with PBEsol, and then, with r²SCAN, the best at each charge that the defect held. A relaxation stops, often at its first step in the second functional, once it is predicted to gain under 4 meV more in the first or 8 meV in the second, and that gain is counted. One that runs out of steps may have up to 50 meV left. The size correction (after Kumagai and Oba) uses a static permittivity of 4.8 to 6.4 by axis.", "Only the nearest neighbours are listed, so longer bonds may be left out.", "The remaining notes are on the crystal's structure and ground state.", "r²SCAN puts Cu's and Ag's filled d levels too high, so such a compound's gap is typically 0.6 to 1.1 eV too narrow, and can close."], "caution": "Some of these results are doubtful; see the notes after them.", "structure": {"cell": {"a": 3.788, "c": 16.377}, "sites": [["Cu", "3a", 0, 0, 0], ["C", "3a", 0, 0, 0.1862], ["N", "3a", 0, 0, 0.115], ["S", "3a", 0, 0, 0.2876]], "relaxed_in": "r²SCAN", "starting_structure": "a calculated one from the Materials Project"}, "values": {"host_band_gap_eV": 3.42, "stable_charges": [1, 0, -1], "transition_levels": [{"charges": "+1/0", "above_valence_band_eV": 0.54, "below_conduction_band_eV": 2.88}, {"charges": "0/-1", "above_valence_band_eV": 1.53, "below_conduction_band_eV": 1.89}]}, "ground_state": {"method": "r²SCAN", "program": "our DFT code", "energy_above_hull_meV_per_atom": 286, "magnetic_order": "none"}, "notes_on_the_results": {"notes": ["VASP then ran HSE06 on four of the defect's structures and on the perfect cell, with the atoms held. Those are the states that were stable in r²SCAN or might become so, and the hybrid hasn't tested any other charge. The valence-band top is the perfect cell's highest level, moved by r²SCAN's step from its k-point to the true top, and the gap of 3.4 eV is HSE06's by our DFT code.", "As the Fermi level rises through the gap, the defect's charge goes from +1 to 0, then −1. (+1/0) lies 0.54 eV above the valence-band top and 2.88 eV below the conduction-band bottom. (0/−1) lies 1.53 eV above the valence-band top and 1.89 eV below the conduction-band bottom.", "Counting from the valence-band top, the study from r²SCAN's energies, in the same gap, has (+1/0) at 0.50 eV; (0/−1) at 1.41 eV.", "At a charge of −1, it has 1 C at 1.71 Å, 1 N at 1.83 Å and 1 Cu at 2.23 Å, where N had 1 C at 1.16 Å and 1 Cu at 1.88 Å, and lies 1.4 Å off the site, and one C atom has moved 1.1 Å away from the defect's site. At a charge of 0, with one unpaired electron and 52% of the atoms' spin on one C, it has 1 C at 1.72 Å, 1 N at 1.84 Å and 1 Cu at 2.23 Å, where N had 1 C at 1.16 Å and 1 Cu at 1.88 Å, and lies 1.3 Å off the site, and one C atom has moved 1.1 Å away from the defect's site. At a charge of +1, it has 1 C at 1.73 Å, 1 N at 1.90 Å and 1 Cu at 2.21 Å, where N had 1 C at 1.16 Å and 1 Cu at 1.88 Å, and lies 1.2 Å off the site, and one C atom has moved 1.0 Å away from the defect's site.", "At a charge of +2, HSE06 leaves a force of 1.5 eV/Å, net of any in the perfect cell, on an atom of a localised state that misses being stable by 0.31 eV, so that state might gain up to some tenths of an eV by relaxing.", "HSE06 often makes so wide a gap too narrow, by a few tenths of an eV or, in the widest, by over 2 eV, so levels may lie further from one edge or both than is given, and one just inside the true gap may be missed."]}, "run_times": {"this_property": ["Our DFT code, r²SCAN single point (4 atoms, 196 k-points): 5 s on 4 vCPUs (Intel Xeon Platinum 8259CL).", "Our DFT code, HSE06 single point with band energies (4 atoms, 196 k-points, bands at 1 k-point): 9 s on 16 vCPUs (AMD EPYC).", "Our DFT code, r²SCAN single point with band energies (4 atoms, 320 k-points, bands at 4 k-points): 3 s on 4 vCPUs (Intel Xeon 6975P-C).", "Our DFT code, r²SCAN DFPT Γ-point phonons, permittivity and Born charges with their ground state (4 atoms, 196 k-points, further k-points of its own for the field's response): 38 s on 4 vCPUs (Intel Xeon Platinum 8259CL).", "pydefect, finite-size charge corrections, 26 runs: 2 to 4 s each on 4 vCPUs, summing to 64 s.", "Its runs, timed or not, include those on the perfect crystal, and the semilocal search for the defect's structures."]}}